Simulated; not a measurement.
{"formula": "C4H8Cl2CuN2O4", "space_group": "C2/c", "property": "band gap", "method": {"name": "HSE06, without phonons or spin–orbit coupling", "program": "dft", "known_error": "In our tests on nine magnetic oxides of copper, HSE06's gap was always wider than the measured one, by 1.4 eV on average."}, "notes": ["Whether the gap is direct is judged in the zone of the magnetic cell, which is twice as large as the crystal's primitive cell and folds its bands.", "Excitations within a partly filled d shell can absorb light far below this gap.", "The remaining notes are on the crystal's structure and ground state.", "r²SCAN+rVV10 can choose the wrong magnetic order, or give one to a crystal that really has none."], "structure": {"cell": {"a": 16.92, "b": 5.515, "c": 10.303, "beta": 115.44}, "sites": [["N", "8f", 0.0873, 0.0371, 0.5411], ["H", "8f", 0.0527, 0.3419, 0.409], ["H", "8f", 0.1092, 0.275, 0.1656], ["H", "8f", 0.2053, 0.3689, 0.6022], ["H", "8f", 0.2304, 0.0328, 0.766], ["Cu", "4c", 0.25, 0.25, 0], ["C", "8f", 0.0277, 0.191, 0.448], ["C", "8f", 0.0597, 0.1539, 0.0928], ["O", "8f", 0.1708, 0.0718, 0.5813], ["O", "8f", 0.2282, 0.4656, 0.1316], ["Cl", "8f", 0.1193, 0.3549, 0.823]], "relaxed_in": "r²SCAN+rVV10", "starting_structure": "a measured one from the Crystallography Open Database"}, "values": {"band_gap_eV": 3.18, "gap_type": "indirect", "least_direct_gap_eV": 3.29, "sizes_of_the_largest_moments_within_atomic_spheres_μB": {"Cu": 0.73}}, "ground_state": {"method": "r²SCAN+rVV10", "program": "dft", "energy_above_hull_meV_per_atom": 338, "band_gap_eV": 1.61, "magnetic_order": "antiferromagnetic"}, "run_times": {"this_property": ["HSE06 single point with band energies (84 atoms, 8 k-points, bands at 4 k-points, spin-polarised): 2.6 min on 32 vCPUs (Intel Xeon)."]}}